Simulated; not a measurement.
{"formula": "Ag7Zr6F31", "space_group": "R-3", "property": "surface energy and band edges", "of": {"face": "(1 0 -1 1)", "terminations": ["Ag, with F at 0.09 Å, F at 0.17 Å, Ag at 0.56 Å, F at 0.75 Å and Zr at 1.63 Å beneath it as cut", "Ag, with F at 0.09 Å, F at 0.17 Å, F at 0.75 Å and Zr at 1.63 Å beneath it as cut"]}, "method": {"name": "r²SCAN on a slab", "program": "dft"}, "notes": ["The cut isn't flat, but goes round some atoms.", "The cut breaks 26.3 Ag–F (2.44 to 2.63 Å) and 2.8 Zr–F (2.20 Å) bonds per nm², for the two new faces together.", "The slab's two sides differ, so its energy and stress are their means, and any pair of numbers is in the order of the terminations.", "The slab is bare and stoichiometric. A learned potential (PET-OMat) chose its cut.", "The remaining notes are on the crystal's structure and ground state.", "r²SCAN puts Cu's and Ag's filled d levels too high, so such a compound's gap is typically 1 to 2 eV too narrow, and can close."], "caution": "Some of these results are doubtful; see the notes after them.", "values": {"mean_surface_energy_J_per_m2": null, "ionisation_energy_eV": null, "electron_affinity_eV": null}, "structure": {"cell": {"a": 13.959, "c": 9.751}, "sites": [["Ag", "3a", 0, 0, 0], ["Ag", "18f", 0.0287, 0.4453, 0.6568], ["Zr", "18f", 0.0541, 0.8661, 0.3292], ["F", "3b", 0, 0, 0.5], ["F", "18f", 0.0229, 0.4475, 0.9261], ["F", "18f", 0.0363, 0.9108, 0.7174], ["F", "18f", 0.0413, 0.429, 0.4032], ["F", "18f", 0.048, 0.2104, 0.4976], ["F", "18f", 0.0547, 0.8752, 0.1175]], "relaxed_in": "r²SCAN", "starting_structure": "a measured one from the Crystallography Open Database", "slab": {"atoms": 132, "thickness_A": 22.8, "surface_cell": {"a": 8.69, "b": 8.69, "gamma": 106.9}}}, "ground_state": {"method": "r²SCAN", "program": "dft", "energy_above_hull_meV_per_atom": 0, "magnetic_order": "none"}, "notes_on_the_results": {"notes": ["As cut, the slab has an electric field inside, from a polar cut or from charge that passes between its sides, and it wasn't relaxed. Another termination of this face needn't have one. Such a field tilts a slab's levels, and makes its energy depend on its thickness. So its figures are unreliable, and none is given as a value."], "on_the_method": {"known_error": "None applies, since it gives no value."}}, "run_times": {"this_property": ["The learned potential PET-OMat, first guess at the structure, which DFT may not use (44 atoms): 9 s on 4 vCPUs (AMD EPYC).", "The learned potential PET-OMat, screening and relaxations of candidate slabs, 10 runs: from 7 s (at most 128 atoms) to 19 min (at most 200 atoms, 10 faces) on 16 vCPUs, summing to 46 min.", "r²SCAN single point, 17 runs: from 15 s (44 atoms, 32 k-points) to 11 min (132 atoms, 49 k-points, cell with vacuum) on 16 vCPUs, summing to 56 min.", "r²SCAN single point (44 atoms, 20 k-points): 36 s on 4 vCPUs (Intel Xeon).", "r²SCAN single point (132 atoms, 36 k-points, cell with vacuum): 6.2 min on 32 vCPUs (AMD EPYC).", "r²SCAN relaxation in a fixed cell, 3 runs (cell with vacuum): from 81 s (132 atoms, 4 k-points, 5 steps) to 4.7 min (264 atoms, 2 k-points, 13 steps) on 16 vCPUs (AMD EPYC), summing to 7.9 min.", "r²SCAN single point with band energies, 2 runs: 7 s (44 atoms, 3×3×3 k-mesh, bands at 1 k-point) and 6.6 min (264 atoms, 3 k-points, bands at 11 k-points, cell with vacuum) on 16 vCPUs (AMD EPYC).", "HSE06 single point with band energies (44 atoms, 3×3×3 k-mesh, bands at 1 k-point): 35 s on 32 vCPUs (Intel Xeon).", "Together these used 35 vCPU-hours.", "These runs were for 7 cuts of its faces together."]}}